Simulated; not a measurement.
{"material": "amorphous SiO₂/largely crystalline HfO₂ with an oxide layer of Nb, at 10.9×10¹⁴ cations/cm²", "family": "thinner and thicker dipole layers between amorphous silica and largely crystalline hafnia", "design": {"dopant": "Nb", "codopant": null, "share": 50, "cations": 12}, "added_cations_1e14_per_cm2": {"Nb": 10.88}, "method": "Learned potentials made this structure. NEP89 quenched the two films, and PET-MAD relaxed them, and then, with every mass set to 25 u, melted the middle of the stack at 5000 K, held it at 3200 K for 4.5 ps, cooled it to 1400 K in 9 ps and then to 100 K, and relaxed it. r²SCAN at 500 eV (PAW, Γ point, dipole correction) then relaxed it for up to 12 steps, towards 0.12 eV/Å. Atoms tagged 0 stayed where the potentials put them, and those tagged 2 moved as one body. The undoped stacks' and crystalline oxides' values were calculated beforehand in the DFT code, with the same PAW files. A threshold shift is the vacuum step of a blank, which is the same stack with a layer of HfO₂, less this stack's. The blank's layer has as many cations as this one. What HSE06 adds to the blank is taken from a blank with eight. No cell was tested for whether bonds still join the silica to the hafnia.", "check_against_measurements": "At this dose the method failed its check. With La, Al and Y, mean shifts from the blank were 0.37 V off, where predicting no shift gives 0.29, though the three came out in the measured order. From the stack with no layer, which wasn't the check's zero, they were 0.20 V off. The measured values were interpolated or scaled from other doses, and the other elements and quantities are unchecked at this one. No measured shift was compared for Nb.", "limits": "There is no silicon channel, gate metal or fixed charge, and the layer was put at the interface by hand. The potentials have no explicit long-range electrostatics. PET-MAD's energies favour large dipoles more than r²SCAN's do, so it probably exaggerates differences between layers. The slab's free faces can set its gap. The melt's height is fixed by an assumed volume for each oxide, which the added thickness mostly repeats.", "note": "This is one small glass. Its step scatters from glass to glass by 0.6 to 1.2 V, depending on the layer, so only the mean of many is a prediction. A state's shares are as the DFT code divides it among the atoms, and another division would give other shares.", "zero_of_the_shifts": "The blank only adds HfO₂ to HfO₂, which should shift nothing, yet its vacuum step lies 0.41 ± 0.05 V from that of the stack with no layer, for an unknown cause. So the zero of these shifts is unsure by about that much, and those from the blank were mostly more negative than the measured ones.", "threshold_shift_of_all_cells_V": {"mean": -0.447, "standard_error": 0.063, "cells": 127, "mean_from_the_stack_with_no_layer": -0.03}, "r2SCAN": {"vacuum_step_hafnia_less_silica_eV": -0.397, "slab_gap_eV": 2.401, "highest_filled_state_shares": {"O": 0.94, "Si": 0.0, "Hf": 0.06, "Nb": 0.0}, "lowest_empty_state_shares": {"O": 0.34, "Si": 0.01, "Hf": 0.0, "Nb": 0.65}, "threshold_shift_V": -1.487, "largest_force_left_eV_per_angstrom": 0.073, "dopants": {"Nb": {"effective_coordination_number": 4.99, "oxygen_bond_angstrom": 1.939, "share_of_its_oxygens_on_Si": 0.22, "share_of_its_oxygens_on_Hf": 0.37}}, "Si_O_Si_bridges": 44, "oxygens_on_one_Si": 8, "O_O_bonds": 0}, "structure_from_the_learned_potentials": {"cell_angstrom": [10.5, 10.5, 32.0], "elements": "O O O Si O O O Si Si Si O O O O Si O O O O O O O O O O Si Si O O O Si Si O Si O O Si O O O Si Si Si O Si O O Si O O O O O O O O Si O Si O O Si Si O Si O Si Si O Si O O O Hf O O Hf O O Hf O O O Hf O O Hf Hf Hf O O Hf Hf O O O Hf Hf O O O O O O O Hf O Hf Hf Hf O O O O O O O Hf O O Hf O O Hf O Hf O O O Hf Hf O Hf O O O O O O O O Hf Hf O Nb O O O O O O O O Nb Nb Nb O O O O Nb O Nb Nb O O O Nb O O Nb Nb O O Nb O O O O O O O Nb O O O", "tags": "100111011010110110000010100110101110001000001010011100100010110000110111221221111112122221112211212222122111121212221111221121111111212112222121111111111111111111111111111111111111111111", "positions_angstrom": [[0.181, 9.91, 22.201], [8.244, 7.063, 5.449], [1.873, 1.411, 7.268], [1.995, 3.928, 11.511], [1.656, 5.376, 12.383], [2.516, 6.223, 10.332], [1.326, 9.439, 7.538], [7.874, 6.26, 11.344], [10.217, 2.841, 9.874], [7.905, 9.722, 8.745], [5.67, 8.291, 12.096], [9.821, 8.393, 6.728], [8.18, 7.841, 11.477], [6.835, 0.792, 15.123], [4.308, 3.884, 6.658], [0.049, 9.767, 11.507], [5.75, 3.092, 10.523], [9.495, 9.501, 9.074], [7.973, 9.884, 5.534], [5.726, 4.216, 5.934], [7.394, 2.097, 5.802], [3.8, 10.243, 7.763], [1.986, 0.52, 12.0], [7.485, 3.846, 7.851], [7.575, 5.92, 9.773], [7.238, 3.66, 6.238], [0.405, 1.994, 7.018], [1.102, 3.601, 10.222], [8.972, 5.354, 12.092], [1.698, 5.361, 8.004], [5.395, 6.895, 12.914], [2.68, 9.256, 8.385], [3.474, 3.877, 10.895], [1.669, 9.536, 11.366], [10.046, 1.821, 11.13], [7.784, 0.582, 7.864], [1.443, 4.853, 6.474], [3.001, 4.612, 5.963], [7.654, 2.993, 12.356], [8.394, 4.509, 5.46], [8.338, 4.94, 8.709], [3.43, 1.327, 7.658], [1.965, 6.646, 8.944], [0.536, 7.417, 9.001], [7.072, 9.018, 11.621], [4.382, 4.26, 8.262], [9.159, 4.027, 9.753], [0.031, 8.687, 8.13], [7.431, 8.528, 7.706], [2.377, 9.568, 9.931], [4.0, 6.387, 12.34], [2.01, 10.424, 16.145], [0.649, 3.451, 6.381], [0.347, 5.81, 5.671], [7.057, 9.744, 10.144], [4.195, 2.248, 6.571], [9.213, 5.822, 5.986], [9.158, 5.789, 7.613], [6.041, 2.814, 12.111], [9.852, 1.128, 6.138], [9.825, 10.29, 16.171], [0.337, 0.781, 12.103], [8.248, 0.815, 6.31], [3.086, 7.684, 8.325], [8.273, 8.459, 6.291], [10.147, 2.132, 8.413], [2.534, 6.669, 11.865], [4.368, 3.324, 9.655], [3.798, 1.894, 9.13], [6.129, 0.288, 13.751], [1.998, 8.142, 12.109], [6.612, 5.939, 12.355], [9.227, 1.078, 24.275], [5.304, 9.914, 24.976], [4.839, 6.397, 22.311], [4.03, 2.772, 26.173], [5.503, 6.235, 24.663], [1.331, 8.182, 20.494], [9.535, 7.981, 23.788], [4.28, 4.362, 22.006], [1.466, 6.047, 15.301], [2.36, 4.558, 21.793], [2.857, 9.963, 22.14], [2.923, 7.798, 25.92], [9.717, 7.097, 19.662], [1.135, 4.448, 24.48], [5.397, 2.702, 24.633], [7.857, 1.035, 25.811], [0.466, 6.444, 24.463], [5.672, 2.207, 18.638], [8.633, 1.657, 19.781], [4.768, 0.508, 22.023], [2.683, 4.451, 25.782], [3.484, 9.752, 26.368], [8.98, 3.902, 23.975], [7.23, 6.853, 23.557], [0.065, 2.646, 24.74], [0.918, 3.335, 18.256], [6.102, 8.183, 25.465], [6.952, 6.022, 26.16], [3.889, 4.355, 24.137], [6.418, 4.42, 24.256], [8.924, 3.775, 21.148], [8.817, 9.556, 25.773], [1.229, 8.393, 25.01], [6.409, 7.995, 21.754], [4.847, 2.481, 22.592], [1.471, 0.78, 21.24], [7.985, 4.945, 22.446], [8.078, 7.657, 25.334], [5.804, 9.453, 23.047], [9.226, 2.705, 26.292], [0.796, 5.029, 19.524], [1.552, 2.781, 26.345], [1.654, 6.206, 26.224], [1.207, 0.789, 24.804], [9.991, 5.809, 22.387], [3.128, 7.923, 21.817], [2.799, 3.048, 17.872], [3.111, 6.736, 19.928], [10.314, 9.885, 24.211], [3.957, 7.825, 24.261], [7.608, 6.408, 21.038], [3.722, 1.542, 18.664], [6.241, 0.092, 26.551], [0.505, 3.988, 21.468], [4.791, 8.794, 20.914], [0.816, 2.243, 22.565], [5.4, 3.828, 13.224], [10.102, 7.862, 21.681], [7.187, 2.901, 20.054], [3.451, 1.392, 20.65], [7.989, 4.348, 25.658], [8.265, 8.993, 21.543], [6.52, 0.974, 24.246], [9.878, 9.915, 19.211], [6.424, 4.058, 21.521], [6.751, 2.787, 26.141], [9.382, 6.081, 25.67], [3.907, 0.976, 24.297], [4.108, 6.063, 26.182], [7.955, 10.324, 19.93], [2.782, 1.171, 25.944], [1.452, 7.265, 22.773], [0.51, 10.12, 17.805], [4.749, 5.387, 16.756], [10.038, 4.42, 17.131], [5.221, 6.631, 14.512], [8.072, 6.471, 17.239], [3.936, 8.12, 16.911], [5.78, 6.41, 19.046], [7.321, 4.766, 15.107], [0.013, 0.897, 13.664], [7.809, 6.781, 19.109], [3.241, 6.608, 15.761], [10.209, 1.47, 15.428], [2.912, 8.105, 14.681], [7.681, 4.584, 18.845], [6.393, 0.87, 20.84], [10.093, 4.75, 14.189], [3.591, 9.59, 15.786], [4.807, 10.035, 14.339], [4.213, 5.612, 18.722], [5.235, 4.378, 15.054], [0.889, 2.483, 20.057], [1.708, 3.069, 12.842], [7.139, 8.448, 19.384], [8.253, 4.546, 17.01], [1.958, 0.271, 18.933], [4.295, 4.209, 19.876], [1.435, 4.344, 14.377], [1.25, 6.899, 19.054], [7.314, 0.064, 17.941], [1.15, 2.89, 15.473], [8.417, 4.218, 13.592], [0.127, 1.675, 17.435], [5.255, 2.822, 15.867], [3.365, 4.728, 14.706], [7.689, 2.724, 17.071], [8.909, 2.636, 14.783], [2.467, 6.043, 17.64], [7.295, 10.008, 12.884], [6.428, 1.266, 16.958], [4.56, 0.403, 17.11], [5.591, 1.358, 12.638], [0.923, 8.211, 17.722]]}, "structure_after_r2SCAN": {"cell_angstrom": [10.5, 10.5, 32.0], "elements": "O O O Si O O O Si Si Si O O O O Si O O O O O O O O O O Si Si O O O Si Si O Si O O Si O O O Si Si Si O Si O O Si O O O O O O O O Si O Si O O Si Si O Si O Si Si O Si O O O Hf O O Hf O O Hf O O O Hf O O Hf Hf Hf O O Hf Hf O O O Hf Hf O O O O O O O Hf O Hf Hf Hf O O O O O O O Hf O O Hf O O Hf O Hf O O O Hf Hf O Hf O O O O O O O O Hf Hf O Nb O O O O O O O O Nb Nb Nb O O O O Nb O Nb Nb O O O Nb O O Nb Nb O O Nb O O O O O O O Nb O O O", "tags": "100111011010110110000010100110101110001000001010011100100010110000110111221221111112122221112211212222122111121212221111221121111111212112222121111111111111111111111111111111111111111111", "positions_angstrom": [[0.385, 10.238, 22.107], [8.244, 7.063, 5.449], [1.873, 1.411, 7.268], [2.015, 3.952, 11.491], [1.729, 5.419, 12.359], [2.549, 6.215, 10.31], [1.326, 9.439, 7.538], [7.945, 6.328, 11.314], [10.241, 2.861, 9.865], [7.905, 9.722, 8.745], [5.713, 8.384, 12.054], [9.821, 8.393, 6.728], [8.236, 7.915, 11.434], [6.953, 0.956, 15.056], [4.308, 3.884, 6.658], [0.117, 9.802, 11.522], [5.791, 3.138, 10.48], [9.495, 9.501, 9.074], [7.973, 9.884, 5.534], [5.726, 4.216, 5.934], [7.394, 2.097, 5.802], [3.8, 10.243, 7.763], [2.066, 0.548, 11.987], [7.485, 3.846, 7.851], [7.607, 5.958, 9.756], [7.238, 3.66, 6.238], [0.405, 1.994, 7.018], [1.116, 3.653, 10.196], [9.057, 5.424, 12.035], [1.698, 5.361, 8.004], [5.459, 6.983, 12.853], [2.68, 9.256, 8.385], [3.499, 3.868, 10.894], [1.729, 9.563, 11.373], [10.122, 1.839, 11.12], [7.784, 0.582, 7.864], [1.443, 4.853, 6.474], [3.001, 4.612, 5.963], [7.762, 3.06, 12.25], [8.394, 4.509, 5.46], [8.338, 4.94, 8.709], [3.43, 1.327, 7.658], [1.965, 6.646, 8.944], [0.536, 7.417, 9.001], [7.126, 9.086, 11.604], [4.382, 4.26, 8.262], [9.164, 4.027, 9.744], [0.031, 8.687, 8.13], [7.431, 8.528, 7.706], [2.397, 9.584, 9.924], [4.091, 6.427, 12.255], [2.146, 10.613, 16.081], [0.649, 3.451, 6.381], [0.347, 5.81, 5.671], [7.062, 9.8, 10.13], [4.195, 2.248, 6.571], [9.213, 5.822, 5.986], [9.158, 5.789, 7.613], [6.145, 2.895, 12.066], [9.852, 1.128, 6.138], [9.956, 10.445, 16.173], [0.422, 0.823, 12.106], [8.248, 0.815, 6.31], [3.086, 7.684, 8.325], [8.273, 8.459, 6.291], [10.147, 2.132, 8.413], [2.612, 6.695, 11.827], [4.388, 3.323, 9.649], [3.798, 1.894, 9.13], [6.238, 0.401, 13.716], [2.083, 8.165, 12.092], [6.685, 6.041, 12.32], [9.44, 1.413, 24.183], [5.516, 10.25, 24.884], [5.018, 6.729, 22.203], [4.242, 3.107, 26.082], [5.715, 6.57, 24.571], [1.518, 8.453, 20.407], [9.744, 8.311, 23.69], [4.468, 4.689, 21.926], [1.566, 6.207, 15.208], [2.549, 4.886, 21.663], [3.06, 10.277, 22.073], [3.135, 8.133, 25.828], [9.908, 7.362, 19.57], [1.348, 4.783, 24.388], [5.609, 3.037, 24.541], [8.069, 1.37, 25.72], [0.678, 6.78, 24.371], [5.845, 2.433, 18.541], [8.823, 1.945, 19.644], [4.964, 0.842, 21.951], [2.895, 4.786, 25.691], [3.696, 10.088, 26.276], [9.201, 4.248, 23.884], [7.43, 7.182, 23.447], [0.277, 2.981, 24.648], [1.083, 3.543, 18.18], [6.315, 8.519, 25.373], [7.164, 6.358, 26.069], [4.102, 4.69, 24.046], [6.63, 4.756, 24.164], [9.093, 4.035, 21.084], [9.029, 9.892, 25.682], [1.441, 8.728, 24.918], [6.592, 8.31, 21.66], [5.039, 2.811, 22.491], [1.672, 1.097, 21.198], [8.17, 5.256, 22.352], [8.29, 7.992, 25.243], [5.998, 9.787, 22.939], [9.438, 3.04, 26.201], [0.955, 5.267, 19.426], [1.764, 3.116, 26.254], [1.866, 6.542, 26.132], [1.419, 1.124, 24.713], [10.181, 6.123, 22.245], [3.32, 8.236, 21.739], [2.952, 3.24, 17.787], [3.291, 7.025, 19.813], [10.527, 10.22, 24.12], [4.169, 8.16, 24.17], [7.789, 6.703, 20.932], [3.908, 1.759, 18.574], [6.453, 0.427, 26.459], [0.694, 4.3, 21.382], [4.98, 9.103, 20.806], [1.029, 2.572, 22.492], [5.555, 3.924, 13.188], [10.291, 8.181, 21.584], [7.372, 3.168, 20.009], [3.66, 1.684, 20.554], [8.202, 4.684, 25.567], [8.461, 9.3, 21.465], [6.732, 1.309, 24.155], [10.073, 10.14, 19.2], [6.6, 4.404, 21.424], [6.963, 3.123, 26.05], [9.594, 6.416, 25.579], [4.119, 1.311, 24.206], [4.32, 6.398, 26.09], [8.153, 10.621, 19.85], [2.995, 1.507, 25.852], [1.656, 7.579, 22.692], [0.705, 10.331, 17.792], [4.894, 5.562, 16.669], [10.207, 4.608, 17.044], [5.275, 6.768, 14.446], [8.295, 6.71, 17.146], [4.049, 8.266, 16.877], [5.987, 6.677, 18.894], [7.428, 4.907, 15.052], [0.105, 0.928, 13.663], [7.983, 7.06, 19.016], [3.334, 6.777, 15.68], [10.332, 1.584, 15.4], [3.02, 8.291, 14.655], [7.863, 4.829, 18.757], [6.614, 1.199, 20.771], [10.157, 4.878, 14.144], [3.739, 9.771, 15.787], [4.934, 10.136, 14.312], [4.387, 5.904, 18.635], [5.334, 4.524, 15.026], [1.066, 2.744, 19.989], [1.688, 3.114, 12.819], [7.324, 8.724, 19.328], [8.426, 4.791, 16.938], [2.166, 0.491, 18.857], [4.482, 4.504, 19.774], [1.51, 4.481, 14.331], [1.415, 7.138, 18.989], [7.52, 0.286, 17.863], [1.244, 3.026, 15.43], [8.489, 4.276, 13.544], [0.292, 1.841, 17.395], [5.37, 2.972, 15.841], [3.455, 4.841, 14.632], [7.871, 2.941, 16.958], [9.026, 2.744, 14.655], [2.607, 6.212, 17.55], [7.376, 10.072, 12.861], [6.616, 1.49, 16.898], [4.734, 0.566, 17.045], [5.685, 1.44, 12.586], [1.098, 8.419, 17.637]]}, "run_times": ["melt and quench of 2 cells with the learned potential PET-MAD, 64 runs (186 atoms): 3,165 to 6,610 s each on 4 vCPUs (AMD EPYC, Intel Xeon).", "r²SCAN relaxation, 128 runs (186 atoms): 113 to 1,153 s each on 16 vCPUs (AMD EPYC, Intel Xeon).", "HSE06 single point, 4 runs (186 atoms): 591 to 1,228 s each on 16 vCPUs (AMD EPYC, Intel Xeon)."]}